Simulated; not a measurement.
{"material": "Pm-3m FeNi₃(110) on P4/mmm MnIr(110)", "family": "joints between two conductors", "design": {"substrate": "MnIr", "film": "FeNi3", "fit": 1}, "method": "One abrupt interface between two stoichiometric slabs in vacuum, at 0 K, with the film strained to the substrate. Indices are on the axes of each space group's standard setting. Each crystal was relaxed beforehand in r²SCAN+rVV10 in VASP. The learned potential PET-MAD ranked its faces and endings, and with D3 chose the arrangement, and but for magnetic metals and some other magnets set the film's thinning and inner displacements and each slab's far face, which DFT holds as they are. r²SCAN+rVV10 in our DFT code (PAW, 480 eV, dipole correction) relaxed up to 6 Å on each side of the interface, and the same atoms of each slab alone, for up to three pairs of endings. The values are those of the pair with the highest work of separation less the cost of its two cuts, which is the potential's less what the bare slabs gain in DFT.", "check_against_measurements": {"summary": "The works were compared with published values for 30 pairs. The 6 pairs of solid elements, whose values rest on estimated surface energies, were 0.27 J/m² off (root mean square), but the 24 of a metal on a carbide, nitride or boride, mostly measured as liquid drops and then raised by 28% (the median by which the solid metals' calculated surface energies exceed their liquids' measured surface tensions), were 1.3 J/m² too high on average, and their differences hardly beat predicting none (1.15 against 1.26 J/m²). The work functions of 41 faces, nearly all of elements, were 0.31 eV off, and 0.11 eV too low on average. Works between other compounds, and the distance, are unchecked. About a fifth of the library was added after this comparison: most of its magnets, ordered alloys and semimetals, every crystal of over 24 atoms, and those with Pr, Nd or a noble gas.", "properties": {"work of separation": {"bar": "missed, with an error in a change of 1.18 J/m², against a bar of 0.45 and 1.44 for predicting no change", "least_change_taken_as_resolved": "1.45 J/m²"}, "contact potential": {"bar": "missed, with an error in a change of 0.41 eV, against a bar of 0.30 and 0.82 for predicting no change", "least_change_taken_as_resolved": "0.45 eV"}}}, "warnings": ["r²SCAN often makes a magnetic metal's moments too large, as it may MnIr's.", "Only one relative direction of the two magnets' spins was tried.", "Nothing tests how far the two crystals would react in time, or whether this interface could be grown. Other faces, endings or oxygen contents can give very different values."], "substrate": {"formula": "MnIr", "space_group": "P4/mmm", "lattice_lengths_A": [2.728, 2.728, 3.598], "face": "(110)", "cells_in_the_ending": 1, "outer_planes_before_relaxing": "MnIr, MnIr at 1.9 Å", "on_the_relaxed_bare_face": "each element's outermost atom lies at a depth of 0.0 Å for Mn and 0.1 Å for Ir", "bare_work_function_eV": 4.88}, "film": {"formula": "FeNi3", "space_group": "Pm-3m", "lattice_lengths_A": [3.505, 3.505, 3.505], "face": "(110)", "cells_in_the_ending": 1, "outer_planes_before_relaxing": "Ni₂, FeNi at 1.2 Å, Ni₂ at 2.5 Å", "on_the_relaxed_bare_face": "each element's outermost atom lies at a depth of 0.0 Å for Ni and 1.1 Å for Fe", "note": "The lattice lengths are the unstrained crystal's, and the bare levels the strained film's.", "bare_work_function_eV": 4.29}, "fit": "3 cells of FeNi₃(110) on 4 of MnIr(110), with [001] along [001], in 55.5 Å² and 108 atoms; the film is strained by +3.8% and +2.7% in the plane and −3.6% along its normal", "values": {"work_of_separation_J_per_m2": 4.38, "shortest_distance_across_A": 2.23, "contact_potential_eV": -0.59}, "standard_errors": {}, "definitions": {"work_of_separation_J_per_m2": "The energy to part the interface into two relaxed slabs, with the film still strained.", "shortest_distance_across_A": "The shortest distance between an atom of the substrate and one of the film.", "contact_potential_eV": "The film's work function less the substrate's, on the bare faces that join."}, "search": ["the learned potential PET-MAD, with D3's dispersion, relaxed 32 placings of 2 pairs of endings, and has a work of separation of 4.82 J/m² for this one", "MnIr ends, before relaxing and in one cell of its face, in MnIr, MnIr at 1.9 Å", "FeNi₃ ends, before relaxing and in one cell of its face, in Ni₂, FeNi at 1.2 Å, Ni₂ at 2.5 Å", "MnIr's (110) is (100) on the fcc-like axes that are often used for it", "the potential has no spin, and was given V in place of Mn and Cr in place of Fe", "in the search, magnetic MnIr kept its bulk's structure throughout", "in the search, ferromagnetic FeNi₃ kept its bulk's structure throughout"], "other_endings": ["in the same DFT with FeNi₃ ending in FeNi, Ni₂ at 1.2 Å, FeNi at 2.5 Å, which ranks 0.40 J/m² behind: contact potential −0.78 eV and work of separation 3.92 J/m², with a bare work function of 4.10 eV for FeNi₃ and Ni–Mn nearest across (its joined cell's furthest atom, of Ir, moved 0.28 Å)"], "bonding": "shortest distance across 2.23 Å (Ni–Mn, the film's atom first); contacts within 1.17 times their covalent radii and 0.7 Å of both atoms' shortest: Ni–Mn 14.4 per nm² at 2.23–2.66 Å, Ni–Ir 23.4 per nm² at 2.49–2.83 Å, Fe–Ir 5.4 per nm² at 2.76–3.07 Å", "magnetism": ["bulk MnIr is antiferromagnetic, with 3.4 µB on Mn, which came lowest from 6 collinear starts in VASP's r²SCAN before it was relaxed, by 252 meV for each magnetic atom; longer and non-collinear orders weren't tried, and the real crystal's may differ", "in our DFT code's spheres, which differ from VASP's, its magnetic atoms nearest the interface have 3.2 to 3.3 µB on Mn, against 3.9 µB on Mn at the bare face; inside the slab they have 3.4 µB on Mn", "MnIr's cells are counted as magnetic ones, and its slab's moments needn't cancel", "with spins started as in the bulk, the joined cell has 81.5 µB, and its parts 82.5"], "moments_of_the_structures_atoms_bohr_magnetons": [0.07, -3.86, 3.5, 0.11, 0.0, -3.37, 3.42, -0.07, -0.04, -3.42, 3.26, 0.11, 0.07, -3.86, 3.51, 0.11, 0.01, -3.36, 3.41, -0.04, -0.04, -3.48, 3.23, 0.27, 0.07, -3.86, 3.51, 0.11, 0.01, -3.37, 3.41, -0.07, -0.04, -3.42, 3.23, 0.11, 0.07, -3.86, 3.5, 0.11, 0.0, -3.36, 3.42, -0.04, -0.04, -3.49, 3.26, 0.22, 3.37, 0.91, 0.84, 0.85, 3.2, 0.85, 0.82, 0.82, 3.21, 0.85, 0.83, 0.82, 3.22, 0.84, 0.84, 0.82, 3.25, 0.85, 0.8, 0.78, 3.37, 0.91, 0.85, 0.84, 3.2, 0.85, 0.82, 0.82, 3.21, 0.85, 0.82, 0.83, 3.18, 0.84, 0.82, 0.84, 3.25, 0.84, 0.78, 0.8, 3.37, 0.91, 0.85, 0.85, 3.2, 0.85, 0.82, 0.82, 3.2, 0.85, 0.82, 0.82, 3.22, 0.85, 0.83, 0.83, 3.16, 0.85, 0.83, 0.83], "structure": {"cell_A": [[3.598, 0.0, 0.0], [0.0, 15.434, 0.0], [0.0, 0.0, 35.84]], "symbols": "Ir Mn Mn Ir Ir Mn Mn Ir Ir Mn Mn Ir Ir Mn Mn Ir Ir Mn Mn Ir Ir Mn Mn Ir Ir Mn Mn Ir Ir Mn Mn Ir Ir Mn Mn Ir Ir Mn Mn Ir Ir Mn Mn Ir Ir Mn Mn Ir Fe Ni Ni Ni Fe Ni Ni Ni Fe Ni Ni Ni Fe Ni Ni Ni Fe Ni Ni Ni Fe Ni Ni Ni Fe Ni Ni Ni Fe Ni Ni Ni Fe Ni Ni Ni Fe Ni Ni Ni Fe Ni Ni Ni Fe Ni Ni Ni Fe Ni Ni Ni Fe Ni Ni Ni Fe Ni Ni Ni", "substrate_atoms": 48, "positions_from_the_learned_potential_A": [[1.8, 0.0, 6.74], [0.0, 1.93, 6.74], [0.0, 0.0, 8.67], [1.8, 1.93, 8.67], [1.8, 0.0, 10.6], [0.0, 1.93, 10.6], [0.0, 0.0, 12.53], [1.8, 1.93, 12.53], [1.8, 0.0, 14.46], [0.0, 1.93, 14.46], [0.0, 0.0, 16.39], [1.8, 1.93, 16.39], [1.8, 3.86, 6.74], [0.0, 5.79, 6.74], [0.0, 3.86, 8.67], [1.8, 5.79, 8.67], [1.8, 3.86, 10.6], [0.0, 5.79, 10.6], [0.0, 3.86, 12.53], [1.8, 5.79, 12.53], [1.8, 3.86, 14.46], [0.0, 5.79, 14.46], [0.0, 3.86, 16.39], [1.8, 5.79, 16.39], [1.8, 7.72, 6.74], [0.0, 9.65, 6.74], [0.0, 7.72, 8.67], [1.8, 9.65, 8.67], [1.8, 7.72, 10.6], [0.0, 9.65, 10.6], [0.0, 7.72, 12.53], [1.8, 9.65, 12.53], [1.8, 7.72, 14.46], [0.0, 9.65, 14.46], [0.0, 7.72, 16.39], [1.8, 9.65, 16.39], [1.8, 11.58, 6.74], [0.0, 13.5, 6.74], [0.0, 11.58, 8.67], [1.8, 13.5, 8.67], [1.8, 11.58, 10.6], [0.0, 13.5, 10.6], [0.0, 11.58, 12.53], [1.8, 13.5, 12.53], [1.8, 11.58, 14.46], [0.0, 13.5, 14.46], [0.0, 11.58, 16.39], [1.8, 13.5, 16.39], [2.18, 0.61, 29.1], [2.18, 13.47, 29.1], [0.38, 14.75, 27.9], [0.38, 1.89, 27.9], [2.18, 3.18, 26.71], [2.18, 0.61, 26.71], [0.38, 1.89, 25.51], [0.38, 14.75, 25.51], [2.18, 0.61, 24.32], [2.18, 3.18, 24.32], [0.38, 14.75, 23.12], [0.38, 1.89, 23.12], [2.18, 3.18, 21.93], [2.18, 0.61, 21.93], [0.38, 1.89, 20.73], [0.38, 14.75, 20.73], [2.18, 0.61, 19.54], [2.18, 3.18, 19.54], [0.38, 14.75, 18.34], [0.38, 1.89, 18.34], [2.18, 10.9, 29.1], [2.18, 8.32, 29.1], [0.38, 9.61, 27.9], [0.38, 12.18, 27.9], [2.18, 13.47, 26.71], [2.18, 10.9, 26.71], [0.38, 12.18, 25.51], [0.38, 9.61, 25.51], [2.18, 10.9, 24.32], [2.18, 13.47, 24.32], [0.38, 9.61, 23.12], [0.38, 12.18, 23.12], [2.18, 13.47, 21.93], [2.18, 10.9, 21.93], [0.38, 12.18, 20.73], [0.38, 9.61, 20.73], [2.18, 10.9, 19.54], [2.18, 13.47, 19.54], [0.38, 9.61, 18.34], [0.38, 12.18, 18.34], [2.18, 5.75, 29.1], [2.18, 3.18, 29.1], [0.38, 4.46, 27.9], [0.38, 7.04, 27.9], [2.18, 8.32, 26.71], [2.18, 5.75, 26.71], [0.38, 7.04, 25.51], [0.38, 4.46, 25.51], [2.18, 5.75, 24.32], [2.18, 8.32, 24.32], [0.38, 4.46, 23.12], [0.38, 7.04, 23.12], [2.18, 8.32, 21.93], [2.18, 5.75, 21.93], [0.38, 7.04, 20.73], [0.38, 4.46, 20.73], [2.18, 5.75, 19.54], [2.18, 8.32, 19.54], [0.38, 4.46, 18.34], [0.38, 7.04, 18.34]], "relaxed_positions_A": [[1.8, 0.0, 6.74], [0.0, 1.93, 6.74], [0.0, 0.0, 8.67], [1.8, 1.93, 8.67], [1.8, 0.0, 10.6], [0.0, 1.93, 10.6], [0.0, -0.01, 12.53], [1.8, 1.93, 12.52], [1.8, -0.01, 14.49], [0.0, 1.93, 14.41], [-0.01, 0.09, 16.28], [1.8, 1.94, 16.41], [1.8, 3.86, 6.74], [0.0, 5.79, 6.74], [0.0, 3.86, 8.67], [1.8, 5.79, 8.67], [1.8, 3.86, 10.6], [0.0, 5.79, 10.6], [0.0, 3.87, 12.52], [1.8, 5.79, 12.54], [1.8, 3.86, 14.47], [0.0, 5.79, 14.53], [-0.01, 3.78, 16.23], [1.81, 5.79, 16.59], [1.8, 7.72, 6.74], [0.0, 9.65, 6.74], [0.0, 7.72, 8.67], [1.8, 9.65, 8.67], [1.8, 7.72, 10.6], [0.0, 9.65, 10.6], [0.0, 7.71, 12.52], [1.8, 9.65, 12.52], [1.8, 7.71, 14.47], [0.0, 9.65, 14.41], [-0.01, 7.79, 16.24], [1.8, 9.63, 16.41], [1.8, 11.58, 6.74], [0.0, 13.5, 6.74], [0.0, 11.58, 8.67], [1.8, 13.5, 8.67], [1.8, 11.58, 10.6], [0.0, 13.5, 10.6], [0.0, 11.59, 12.53], [1.8, 13.5, 12.55], [1.8, 11.58, 14.49], [0.0, 13.5, 14.55], [-0.01, 11.48, 16.27], [1.81, 13.5, 16.58], [1.85, 0.63, 29.01], [1.85, 13.49, 29.01], [0.05, 14.78, 27.81], [0.05, 1.92, 27.81], [1.85, 3.2, 26.62], [1.85, 0.63, 26.62], [0.05, 1.92, 25.42], [0.05, 14.78, 25.42], [1.85, 0.63, 24.23], [1.85, 3.2, 24.23], [0.05, 14.79, 23.01], [0.05, 1.92, 22.99], [1.84, 3.2, 21.75], [1.84, 0.64, 21.76], [0.04, 1.91, 20.54], [0.04, 14.8, 20.63], [1.84, 0.65, 19.19], [1.83, 3.21, 19.3], [0.04, 14.64, 18.32], [0.02, 1.97, 18.15], [1.85, 10.92, 29.01], [1.85, 8.35, 29.01], [0.05, 9.63, 27.81], [0.05, 12.21, 27.81], [1.85, 13.49, 26.62], [1.85, 10.92, 26.62], [0.05, 12.21, 25.42], [0.05, 9.63, 25.42], [1.85, 10.92, 24.23], [1.85, 13.49, 24.23], [0.05, 9.63, 22.99], [0.05, 12.2, 23.02], [1.84, 13.49, 21.79], [1.84, 10.91, 21.76], [0.04, 12.19, 20.63], [0.04, 9.64, 20.54], [1.84, 10.91, 19.19], [1.84, 13.5, 19.41], [0.02, 9.6, 18.15], [0.04, 12.35, 18.32], [1.85, 5.78, 29.01], [1.85, 3.2, 29.01], [0.05, 4.49, 27.81], [0.05, 7.06, 27.81], [1.85, 8.35, 26.62], [1.85, 5.78, 26.62], [0.05, 7.06, 25.42], [0.05, 4.49, 25.42], [1.85, 5.78, 24.23], [1.85, 8.35, 24.23], [0.05, 4.49, 23.02], [0.05, 7.06, 23.02], [1.84, 8.36, 21.75], [1.84, 5.78, 21.8], [0.04, 7.09, 20.63], [0.04, 4.47, 20.63], [1.84, 5.78, 19.34], [1.83, 8.35, 19.3], [0.04, 4.6, 18.31], [0.04, 6.96, 18.3]], "largest_force_eV_per_A": 0.069}, "run_times": ["structure search with the learned potential PET-MAD and D3 (108 atoms): 110 s on 16 vCPUs (AMD EPYC).", "r²SCAN+rVV10 relaxation of a slab in our DFT code, 9 runs (48 to 108 atoms): 121 to 3,894 s each on 16 vCPUs (AMD EPYC, Intel Xeon).", "r²SCAN+rVV10 single point of a slab in our DFT code, 2 runs (108 atoms): 523 to 532 s each on 60 vCPUs (Intel Xeon).", "r²SCAN+rVV10 single point of a slab in our DFT code, 3 runs (48 to 60 atoms): 80 to 189 s each on 16 vCPUs (AMD EPYC, Intel Xeon)."]}